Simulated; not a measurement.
{"formula": "Hf2ZrInN", "space_group": "P4/mmm", "property": "Bader charges", "method": {"name": "r²SCAN, with Bader's analysis of the density", "program": "our DFT code", "known_error": "In our tests on over 100 crystals, our DFT code's and VASP's mean charges of an element differed by 0.01 e in the median, and by about 0.3 e at most, in perchlorates, where our DFT code's match a calculation with all the electrons."}, "notes": ["A Bader charge is not an oxidation state: in a salt it's usually smaller, and in an alloy it also counts how the atoms share the space.", "Our own script averages the atoms' charges, and gives any maximum of the density on a bond between two like atoms of a non-metal or metalloid to those atoms.", "Electrons between the atoms, as in an electride, count as an atom's unless the density has a maximum there.", "The values leave out spin–orbit coupling."], "structure": {"cell": {"a": 4.356, "c": 4.734}, "sites": [["Hf", "2e", 0, 0.5, 0.5], ["Zr", "1a", 0, 0, 0], ["In", "1c", 0.5, 0.5, 0], ["N", "1b", 0, 0, 0.5]], "relaxed_in": "r²SCAN", "starting_structure": "a calculated one from the Alexandria database"}, "values": {"mean_charges_e": {"Hf": 1.11, "Zr": 1.14, "In": -1.27, "N": -2.08}, "mean_basin_volumes_Å3": {"Hf": 17.0, "Zr": 16.5, "In": 27.2, "N": 12.1}}, "ground_state": {"method": "r²SCAN", "program": "our DFT code", "energy_above_hull_meV_per_atom": 112, "magnetic_order": "none"}, "run_times": {"this_property": ["Our DFT code, r²SCAN single point with Bader charges (5 atoms, 896 k-points): 19 s on 4 vCPUs (Intel Xeon)."]}}